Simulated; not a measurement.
{"formula": "Ba3Sr2Pt2", "space_group": "C2/m", "property": "Bader charges", "method": {"name": "r²SCAN, with Bader's analysis of the density", "program": "our DFT code", "known_error": "In our tests on over 100 crystals, our DFT code's and VASP's mean charges of an element differed by 0.01 e in the median, and by about 0.3 e at most, in perchlorates, where our DFT code's match a calculation with all the electrons."}, "notes": ["A Bader charge is not an oxidation state: in a salt it's usually smaller, and in an alloy it also counts how the atoms share the space.", "Our own script averages the atoms' charges, and gives any maximum of the density on a bond between two like atoms of a non-metal or metalloid to those atoms.", "Electrons between the atoms, as in an electride, count as an atom's unless the density has a maximum there.", "The values leave out spin–orbit coupling."], "values": {"mean_charges_e": {"Ba": 0.84, "Sr": 0.89, "Pt": -2.15}, "mean_basin_volumes_Å3": {"Ba": 38.4, "Sr": 32.7, "Pt": 46.8}}, "structure": {"cell": {"a": 14.483, "b": 4.398, "c": 9.203, "beta": 110.63}, "sites": [["Ba", "2a", 0, 0, 0], ["Ba", "4i", 0.1284, 0, 0.4287], ["Sr", "4i", 0.3184, 0, 0.1706], ["Pt", "4i", 0.3168, 0, 0.7924]], "relaxed_in": "r²SCAN", "starting_structure": "a calculated one from the Alexandria database"}, "ground_state": {"method": "r²SCAN", "program": "our DFT code", "energy_above_hull_meV_per_atom": 58, "magnetic_order": "none"}, "run_times": {"this_property": ["Our DFT code, r²SCAN single point with Bader charges (7 atoms, 392 k-points): 14 s on 16 vCPUs (AMD EPYC)."]}}